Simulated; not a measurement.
{"formula": "Mn4Co5Zn", "space_group": "P4/mmm", "property": "orbital make-up of the electronic states", "method": {"name": "r²SCAN, with Löwdin's projections of the states", "program": "our DFT code", "known_error": "In our tests on 61 crystals, our DFT code and VASP agreed within 0.05 eV on a centre and 1 point on a share nine times in ten, but another choice of orbitals often changes a share by 10 to 60% of itself, and typically moves a centre by 0.1 eV, or by 0.3 for an early metal's d and 0.7 for a metal's p."}, "notes": ["Our DFT code projects the states on free atoms' orbitals, made orthogonal by Löwdin's method, and our own script averages over energy, so counts and shares are approximate.", "A shell's centre is the mean energy of the middle 80% of its filled states, over all its element's atoms, and its marks are the means around their 10% and 90% points. Its count includes its share of the bonds, so a formally empty shell has one too.", "In our tests against measurement (in arXiv:1505.05245 and arXiv:2007.11150), r²SCAN put the d states of Zn and Cd 1.6 to 3.2 eV too high.", "Energies are from the Fermi level, and states are counted down to −12 eV, or −17 for Zn 3d. A shell may have gaps between its marks, so its centre is a mean and needn't be a level. Weight in a distant band can pull a mark far out, and the centre too.", "Densities of states are of both spins, and are converged to about 5%, except beside narrow peaks and in dips. Those at the Fermi level are averaged over about 0.1 eV, so beside a steep edge they take in its tail.", "The rest of the states lies in shells that aren't named, such as most elements' outer s, or in no orbital, as between the atoms. Most metals' empty p shells aren't projected on, so their neighbours' counts and shares take in part of that weight.", "The remaining notes are on the crystal's structure and ground state.", "r²SCAN puts the magnetic metals Cr, Fe and Co too low in energy beside many of their compounds, so one that has been made can seem unstable, most of all where that element is among its competing phases.", "r²SCAN can give a metal moments that are too large, or that the real one lacks, and can choose the wrong order.", "r²SCAN's large moments on Mn made several metals' volumes over 5% too large in our tests."], "caution": "The crystal's structure or ground state is in some doubt; see the notes after the results.", "values": {"filled_shells": {"Mn 3d": {"electrons_per_atom": 5.8, "centre_eV": -2.13, "lower_mark_eV": -4.2, "upper_mark_eV": -0.6}, "Co 3d": {"electrons_per_atom": 7.9, "centre_eV": -1.81, "lower_mark_eV": -3.8, "upper_mark_eV": -0.6}, "Zn 3d": {"electrons_per_atom": 9.9, "centre_eV": -7.23, "lower_mark_eV": -7.6, "upper_mark_eV": -6.6}}, "states_at_the_fermi_level_per_eV_per_atom": 0.76, "mean_states_per_eV_per_atom_in_ranges_from_the_fermi_level": {"−1.5 to 0 eV": 1.98, "−0.3 to 0 eV": 0.87, "0 to 0.3 eV": 0.73, "0 to 1.5 eV": 0.36}, "shares_at_the_fermi_level_percent": {"Co 3d": 49, "Mn 3d": 36, "the rest": 14}, "states_at_the_fermi_level_per_eV_per_atom_of_its_element": {"Mn 3d": 0.69, "Co 3d": 0.76, "Zn 3d": 0.033}}, "structure": {"cell": {"a": 2.859, "c": 14.074}, "sites": [["Mn", "2g", 0, 0, 0.1002], ["Mn", "2g", 0, 0, 0.3006], ["Co", "1c", 0.5, 0.5, 0], ["Co", "2h", 0.5, 0.5, 0.1999], ["Co", "2h", 0.5, 0.5, 0.3978], ["Zn", "1b", 0, 0, 0.5]], "relaxed_in": "r²SCAN", "starting_structure": "a calculated one from the Alexandria database"}, "ground_state": {"method": "r²SCAN", "program": "our DFT code", "energy_above_hull_meV_per_atom": 97, "magnetic_order": "antiferromagnetic", "kind_of_order_is_decided_in_this_method": false}, "notes_on_the_results": {"notes": ["Within 1.5 eV of the Fermi level the density of states, per eV and atom and averaged over about 0.1 eV, is highest (3.14) at −0.95 eV. It stays above half of that from −1.58 to −0.58 eV, which reaches beyond those 1.5 eV. Within 1.5 eV of the Fermi level it is lowest (0.22) at +0.70 eV.", "The remaining notes are on the crystal's structure and ground state.", "The magnetic order is undecided, since the lowest states are too close to rank with confidence."]}, "run_times": {"this_property": ["Our DFT code, r²SCAN single point with density of states (20 atoms, 432 k-points, 1,587-point k-mesh for the density of states, spin-polarised): 99 s on 16 vCPUs (AMD EPYC)."]}}